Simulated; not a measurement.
{"formula": "Ag2CdGeTe2Se2", "space_group": "C2", "property": "surface energy and band edges", "of": {"face": "(2 0 -1)", "terminations": ["Ag, with Se at 0.38 Å beneath it as cut", "Te, with Ge at 0.46 Å beneath it as cut"]}, "method": {"name": "r²SCAN+rVV10 on a slab, with HSE06 for the band edges that are marked so", "program": "dft", "known_error": "In our tests on ten faces, ionisation energies were on average 0.4 eV off in HSE06 and 0.8 in r²SCAN, and up to 1.1 and 1.7 too low (MgO), and seven faces' affinities 0.3 and 0.4 eV off on average, and up to 0.9 and 1.2; the surface energy is untested."}, "notes": ["The cut breaks 4.7 Ag–Te (2.74 to 2.79 Å), 2.4 Cd–Te (2.84 Å) and 2.4 Ge–Se (2.39 Å) bonds per nm², for the two new faces together.", "The slab's two sides differ, so its energy and stress are their means, and any pair of numbers is in the order of the terminations.", "The slab is bare and stoichiometric. A learned potential (PET-OMat) chose its cut and starting positions, from which r²SCAN+rVV10 relaxed it, with its middle held. A reconstruction may have been missed.", "The remaining notes are on the crystal's structure and ground state.", "The ground state's two gaps alone don't show whether spin–orbit coupling has inverted the bands.", "r²SCAN+rVV10 puts Cu's and Ag's filled d levels too high, so such a compound's gap is typically 0.6 to 1.1 eV too narrow, and can close.", "With spin–orbit coupling a gap in r²SCAN+rVV10 is usually too narrow, unless the bands are inverted, so it needn't be nearer the real one than the gap without."], "caution": "Some of these results are doubtful; see the notes after them.", "structure": {"cell": {"a": 13.625, "b": 6.096, "c": 6.067, "beta": 115.02}, "sites": [["Ag", "4c", 0.2481, 0, 0.2837], ["Cd", "2a", 0, 0.5347, 0], ["Ge", "2b", 0, 0.0522, 0.5], ["Te", "4c", 0.1307, 0.7986, 0.8459], ["Se", "4c", 0.114, 0.2608, 0.3693]], "relaxed_in": "r²SCAN+rVV10", "starting_structure": "a calculated one from the Open Quantum Materials Database", "slab": {"atoms": 32, "thickness_A": 21.6, "surface_cell": {"a": 6.1, "b": 7.59, "gamma": 113.7}}}, "values": {"mean_surface_energy_J_per_m2": 0.45, "ionisation_energy_eV": [5.61, 5.36], "electron_affinity_eV": [5.29, 5.03], "ionisation_energy_hse06_eV": [5.93, 5.65], "electron_affinity_hse06_eV": [5.13, 4.85], "mean_tensile_surface_stress_averaged_over_directions_N_per_m": 0.4, "outer_atoms_move_out_from_slab_middle_A": [{"Ag": -0.88}, {"Te": -0.15}]}, "ground_state": {"method": "r²SCAN+rVV10", "program": "dft", "energy_above_hull_meV_per_atom": 34, "magnetic_order": "none"}, "notes_on_the_results": {"notes": ["Relaxing forms new Te–Te bonds of 2.83 Å.", "It moves Ge atoms by up to 1.3 Å, so the values are of a face that has rearranged, and may no longer end as it was cut.", "The values leave out spin–orbit coupling, which takes the crystal's gap from 0.33 to 0.22 eV, and can move both band edges. If it inverts the bands, the real face may have states that cross the gap.", "Another cut of this face, which the learned potential puts about as low or lower, wasn't calculated to the end or failed a check."]}, "run_times": {"this_property": ["The learned potential PET-OMat, first guess at the structure, which DFT may not use (8 atoms): 9 s on 4 vCPUs (Intel Xeon).", "The learned potential PET-OMat, screening and relaxations of candidate slabs, 3 runs (at most 128 atoms): from 90 s (1 face) to 3.7 min (15 faces) on 16 vCPUs, summing to 6.7 min.", "r²SCAN+rVV10 relaxation in a fixed cell, 2 runs (16 k-points, cell with vacuum): 1.7 min (24 atoms, 6 steps) and 2.1 min (32 atoms, 5 steps) on 4 vCPUs (AMD EPYC 9R45).", "r²SCAN+rVV10 relaxation in a fixed cell, 5 runs (cell with vacuum): from 47 s (24 atoms, 12 k-points, 7 steps) to 3.1 min (48 atoms, 8 k-points, 11 steps) on 16 vCPUs (AMD EPYC), summing to 11 min.", "r²SCAN+rVV10 single point, 5 runs: from 23 s (8 atoms, 150 k-points) to 1.8 min (24 atoms, 25 k-points, cell with vacuum) on 4 vCPUs, summing to 5.0 min.", "r²SCAN+rVV10 single point, 10 runs: from 19 s (24 atoms, 9 k-points, cell with vacuum) to 1.9 min (64 atoms, 15 k-points, cell with vacuum) on 16 vCPUs (AMD EPYC), summing to 9.4 min.", "r²SCAN+rVV10 single point with band energies, 3 runs (cell with vacuum): from 73 s (32 atoms, 25 k-points, bands at 16 k-points) to 2.9 min (64 atoms, 15 k-points, bands at 14 k-points) on 16 vCPUs (AMD EPYC), summing to 5.4 min.", "r²SCAN+rVV10 single point with band energies (8 atoms, 75 k-points, bands at 1 k-point): 26 s on 4 vCPUs (Intel Xeon Platinum 8259CL).", "HSE06 single point with band energies (8 atoms, 75 k-points, bands at 2 k-points): 30 s on 16 vCPUs (AMD EPYC).", "HSE06 single point, 3 runs: from 60 s (8 atoms, 75 k-points) to 18 min (24 atoms, 9 k-points, cell with vacuum) on 16 vCPUs (AMD EPYC), summing to 34 min.", "HSE06 single point (48 atoms, 6 k-points, cell with vacuum): 3.7 h on 32 vCPUs (AMD EPYC).", "Together these used 138 vCPU-hours.", "These runs were for 4 cuts of its faces together."]}}